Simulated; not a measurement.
{"formula": "Fr2MnTe2", "space_group": "Ibam", "property": "magnetocrystalline anisotropy and orbital moments", "method": {"name": "r²SCAN with spin–orbit coupling, in the projected form, by second variation", "program": "dft", "known_error": "On insulators with first-row d³ or high-spin d⁵ ions in our tests, it missed the measured anisotropy by up to 0.35 meV per magnetic atom. On eight of those in the DFT code, second variation missed by up to 0.13 meV, which was half of that crystal's measured value, and gave the wrong sign for one with a tiny anisotropy. r²SCAN has no unique form for spins that can tilt. On 60 random magnets with small cells, in the DFT code but with older PAW data and coarser k-meshes, the spin–orbit part in its multicollinear form, which we trust less, differed from the projected form's by a median of 21%, and had the other sign for 6. In the projected form, second variation came within 10% of self-consistent runs for 56 of the 58 of those that had both."}, "notes": ["These values belong to the calculated collinear order, which may well not be the real one, and another order would have others.", "With so heavy an element, second variation can be a third off a self-consistent result.", "The anisotropy is for 0 K, and includes the dipolar energy. We haven't tested the orbital moments against measurements.", "The remaining notes are on the crystal's structure and ground state.", "Nearly all the compounds of Fr from which the hull is built are copies of like elements' compounds, so a missing competing phase is likelier than usual.", "Without a U, the gap in r²SCAN+rVV10 of a compound with moments on an open d shell can be several times too narrow.", "With spin–orbit coupling a gap in r²SCAN+rVV10 is usually too narrow, so it needn't be nearer the real one than the gap without.", "r²SCAN+rVV10 can choose the wrong magnetic order, or give one to a crystal that really has none."], "caution": "Some of these results are doubtful; see the notes after them.", "values": {"anisotropy_constant_MJ_per_m3": 0.029, "anisotropy_energy_meV_per_magnetic_atom": 0.04, "easy_axis": "a", "hard_axis": "c", "direction_is_clear_of_the_known_error": false, "orbital_moments_μB": {"spins along a": {"Mn": 0.03}, "spins along b": {"Mn": 0.029}}}, "structure": {"cell": {"a": 8.026, "b": 15.49, "c": 7.142}, "sites": [["Fr", "8j", 0.1666, 0.3527, 0], ["Mn", "4a", 0, 0, 0.25], ["Te", "8j", 0.1796, 0.0983, 0]], "relaxed_in": "r²SCAN+rVV10", "starting_structure": "a guess, made by putting other elements into another crystal's structure, with its cell estimated from like compounds, by learned potentials and a fit to DFT's volumes"}, "ground_state": {"method": "r²SCAN+rVV10", "program": "dft", "energy_above_hull_meV_per_atom": 0, "magnetic_order": "antiferromagnetic"}, "notes_on_the_results": {"notes": ["In the calculated order, spins are opposed in all of the Mn–Mn pairs at 3.57 Å. The real crystal's pattern can be another.", "Spin–orbit coupling is added to the collinear state by second variation. In r²SCAN the spin moments within atomic spheres are Mn ±4.34 μB. Without spin–orbit coupling, and on a rough k-mesh, the gap is about 2.3 eV.", "The easiest direction comes out as a. Spins along b cost 0.0396 meV per magnetic atom more, and along c, the hardest, 0.3769. The barrier between the first two is K = 0.0286 MJ/m³, to within about 0.0004 from the k-points and their smearing. K is less than semilocal functionals usually miss by in an insulator, so which direction is easier isn't settled.", "In meV per magnetic atom, the energy along b less that along a is made of +0.0386 from spin–orbit coupling in second variation and +0.0010 from the dipolar fields between the atoms (without a sample's shape). Half the change in each element's spin–orbit energy is Fr −0.0138, Mn +0.0145, Te +0.0383. That splits what two elements cause together equally between them, and would add up to the first part if second order were exact.", "Orbital moments are means over a site's atoms, projected on orthogonalised (Löwdin) atomic orbitals, in second variation, and positive where parallel to the atom's spin.", "The dipolar part is summed over the spin density of the run without spin–orbit coupling. It leaves out each atom's field on itself, taking an atom to be all the points that lie nearest to it. With touching spheres as the atoms, it would be +0.0016 meV per magnetic atom, in place of +0.0010.", "In its projected form, r²SCAN sees the spin density only along the direction that is being tested, so a tilt of the spins away from that direction has no exchange field.", "The finest k-mesh has 256 points, with a smearing of 0.05 eV. The directions are compared by their free energies at that smearing. The PAW data and the cutoff, of 528 eV, are the defaults of the DFT code."]}, "run_times": {"this_property": ["r²SCAN single point (10 atoms, 32 k-points, spin-polarised): 36 s on 4 vCPUs (Intel Xeon).", "NumPy and SciPy, dipolar sum over the spin density: 17 s on 4 vCPUs (Intel Xeon).", "r²SCAN single point with force-theorem magnetic anisotropy, continued from the converged state, 2 runs (10 atoms, 32 k-points, spin-polarised): 83 s and 4.0 min (256-point k-mesh for the non-self-consistent bands) on 4 vCPUs (Intel Xeon).", "Together these used 25 vCPU-minutes."]}}